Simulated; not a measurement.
{"formula": "SrFeNpO5", "space_group": "C2/c", "property": "Bader charges", "method": {"name": "r²SCAN+U (U = 2.5 eV on Fe and 1 eV on Np), with Bader's analysis of the density", "program": "our DFT code", "known_error": "In our tests on over 100 crystals, our DFT code's and VASP's mean charges of an element differed by 0.01 e in the median, and by about 0.3 e at most, in perchlorates, where our DFT code's match a calculation with all the electrons."}, "notes": ["Sites are numbered by element in the order of the structure's list, and are given only where an element's atoms differ by 0.05 e or more.", "A Bader charge is not an oxidation state: in a salt it's usually smaller, and in an alloy it also counts how the atoms share the space.", "Our own script averages the atoms' charges, and gives any maximum of the density on a bond between two like atoms of a non-metal or metalloid to those atoms.", "The values leave out spin–orbit coupling.", "The remaining notes are on the crystal's structure and ground state.", "The ground state's moments on neptunium are the spins alone, without the orbital moments that spin–orbit coupling brings. The real moments on neptunium, and their order, may be quite different, or they may vanish.", "In our tests on oxides, the gap in r²SCAN with a U missed measured ones by 0.5 eV on average, and was about as often too wide as too narrow.", "With spin–orbit coupling a gap in r²SCAN+U is usually too narrow, so it needn't be nearer the real one than the gap without.", "r²SCAN+U can choose the wrong magnetic order, or give one to a crystal that really has none."], "structure": {"cell": {"a": 6.77, "b": 9.786, "c": 7.987, "beta": 112.99}, "sites": [["Sr", "4e", 0, 0.3239, 0.25], ["Fe", "4e", 0, 0.6835, 0.25], ["Np", "4a", 0, 0, 0], ["O", "4e", 0, 0.0712, 0.25], ["O", "8f", 0.0844, 0.1999, 0.5895], ["O", "8f", 0.1863, 0.4592, 0.9162]], "relaxed_in": "r²SCAN+U (U = 2.5 eV on Fe and 1 eV on Np)", "starting_structure": "a calculated one from the Alexandria database"}, "values": {"mean_charges_e": {"Sr": 1.66, "Fe": 1.45, "Np": 2.83, "O": -1.19}, "charges_of_unlike_sites_e": {"O1": -1.16, "O2": -1.23, "O3": -1.16}, "mean_basin_volumes_Å3": {"Sr": 17.8, "Fe": 12.4, "Np": 14.0, "O": 15.5}}, "ground_state": {"method": "r²SCAN+U", "program": "our DFT code", "energy_above_hull_meV_per_atom": 135, "magnetic_order": "ferromagnetic"}, "run_times": {"this_property": ["Our DFT code, r²SCAN+U single point with Bader charges (16 atoms, 192 k-points, spin-polarised): 2.3 min on 16 vCPUs (Intel Xeon)."]}}